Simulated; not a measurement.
{"material": "P4/mmm CuAu(110) on P6₃/mcm Hf₅Ge₃(0001)", "family": "joints between two conductors", "design": {"substrate": "Hf5Ge3", "film": "CuAu", "fit": 1}, "method": "One abrupt interface between two stoichiometric slabs in vacuum, at 0 K, with the film strained to the substrate. Indices are on the axes of each space group's standard setting. Each crystal was relaxed beforehand in r²SCAN+rVV10 in VASP. The learned potential PET-MAD ranked its faces and endings, and with D3 chose the arrangement, and but for magnetic metals and some other magnets set the film's thinning and inner displacements and each slab's far face, which DFT holds as they are. r²SCAN+rVV10 in our DFT code (PAW, 480 eV, dipole correction) relaxed up to 6 Å on each side of the interface, and the same atoms of each slab alone, for up to three pairs of endings. The values are those of the pair with the highest work of separation less the cost of its two cuts, which is the potential's less what the bare slabs gain in DFT.", "check_against_measurements": {"summary": "The works were compared with published values for 30 pairs. The 6 pairs of solid elements, whose values rest on estimated surface energies, were 0.27 J/m² off (root mean square), but the 24 of a metal on a carbide, nitride or boride, mostly measured as liquid drops and then raised by 28% (the median by which the solid metals' calculated surface energies exceed their liquids' measured surface tensions), were 1.3 J/m² too high on average, and their differences hardly beat predicting none (1.15 against 1.26 J/m²). The work functions of 41 faces, nearly all of elements, were 0.31 eV off, and 0.11 eV too low on average. Works between other compounds, and the distance, are unchecked. About a fifth of the library was added after this comparison: most of its magnets, ordered alloys and semimetals, every crystal of over 24 atoms, and those with Pr, Nd or a noble gas.", "properties": {"work of separation": {"bar": "missed, with an error in a change of 1.18 J/m², against a bar of 0.45 and 1.44 for predicting no change", "least_change_taken_as_resolved": "1.45 J/m²"}, "contact potential": {"bar": "missed, with an error in a change of 0.41 eV, against a bar of 0.30 and 0.82 for predicting no change", "least_change_taken_as_resolved": "0.45 eV"}}}, "warnings": ["Nothing tests how far the two crystals would react in time, or whether this interface could be grown. Other faces, endings or oxygen contents can give very different values."], "caution": "Some of these results are doubtful; see the notes after them.", "substrate": {"formula": "Hf5Ge3", "space_group": "P6_3/mcm", "face": "(0001)", "cells_in_the_ending": 1, "outer_planes_before_relaxing": "Hf₂, Hf₃Ge₃ at 1.4 Å, Hf₂ at 2.8 Å", "on_the_relaxed_bare_face": "each element's outermost atom lies at a depth of 0.0 Å for Hf and 1.2 Å for Ge", "bare_work_function_eV": 3.24}, "film": {"formula": "CuAu", "space_group": "P4/mmm", "face": "(110)", "cells_in_the_ending": 1, "outer_planes_before_relaxing": "CuAu, CuAu at 2.0 Å", "on_the_relaxed_bare_face": "each element's outermost atom lies at a depth of 0.0 Å for Au and 0.1 Å for Cu", "note": "The lattice lengths are the unstrained crystal's, and the bare levels the strained film's.", "bare_work_function_eV": 5.03}, "fit": "4 cells of CuAu(110) on 1 of Hf₅Ge₃(0001), with [1-1-2] along [11-20], in 54.4 Å² and 88 atoms; the film is strained by +0.2% and −3.3% in the plane and +1.7% along its normal", "values": {"work_of_separation_J_per_m2": 3.82, "shortest_distance_across_A": 2.41, "contact_potential_eV": 1.8}, "standard_errors": {}, "definitions": {"work_of_separation_J_per_m2": "The energy to part the interface into two relaxed slabs, with the film still strained.", "shortest_distance_across_A": "The shortest distance between an atom of the substrate and one of the film.", "contact_potential_eV": "The film's work function less the substrate's, on the bare faces that join."}, "search": ["the learned potential PET-MAD, with D3's dispersion, relaxed 30 placings of 3 pairs of endings, and has a work of separation of 3.84 J/m² for this one", "Hf₅Ge₃ ends, before relaxing and in one cell of its face, in Hf₂, Hf₃Ge₃ at 1.4 Å, Hf₂ at 2.8 Å", "CuAu ends, before relaxing and in one cell of its face, in CuAu, CuAu at 2.0 Å", "CuAu's (110) is (100) on the fcc-like axes that are often used for it"], "other_endings": ["in the same DFT with Hf₅Ge₃ ending in Hf, Hf₃Ge₃ at 1.4 Å, Hf₂ at 2.8 Å (the cut goes through a plane of Hf₂, and leaves it partly filled, with Hf), which ranks 0.56 J/m² behind: contact potential +1.76 eV and work of separation 3.29 J/m², with a bare work function of 3.27 eV for Hf₅Ge₃ and Cu–Ge nearest across (its joined cell's furthest atom, of Cu, moved 2.55 Å; less sure, for a rearranged joined cell)", "in the same DFT with Hf₅Ge₃ ending in Hf₃Ge₃, Hf₂ at 1.4 Å, Hf₃Ge₃ at 2.8 Å, which ranks 1.05 J/m² behind: contact potential +0.82 eV and work of separation 2.73 J/m², with a bare work function of 4.21 eV for Hf₅Ge₃ and Au–Ge nearest across (its joined cell's furthest atom, of Cu, moved 0.33 Å)"], "bonding": "shortest distance across 2.41 Å (Cu–Hf, the film's atom first); contacts within 1.17 times their covalent radii and 0.7 Å of both atoms' shortest: Cu–Hf 12.9 per nm² at 2.41–2.92 Å, Cu–Ge 5.5 per nm² at 2.58–2.62 Å, Au–Hf 23.9 per nm² at 2.76–3.00 Å", "structure": {"cell_A": [[7.929, 0.0, 0.0], [-3.964, 6.867, 0.0], [0.0, 0.0, 38.4]], "symbols": "Hf Hf Hf Ge Ge Ge Hf Hf Hf Hf Hf Ge Ge Ge Hf Hf Hf Hf Hf Ge Ge Ge Hf Hf Hf Hf Hf Ge Ge Ge Hf Hf Hf Hf Hf Ge Ge Ge Hf Hf Cu Au Cu Au Cu Au Cu Au Cu Au Cu Au Cu Au Cu Au Cu Au Cu Au Cu Au Cu Au Cu Au Cu Au Cu Au Cu Au Cu Au Cu Au Cu Au Cu Au Cu Au Cu Au Cu Au Cu Au", "substrate_atoms": 40, "positions_from_the_learned_potential_A": [[-3.01, 5.22, 7.15], [2.07, 6.86, 7.16], [0.96, 1.65, 7.15], [-1.54, 2.68, 7.04], [-0.86, 6.87, 7.04], [2.42, 4.19, 7.04], [-0.0, 4.58, 8.21], [3.97, 2.29, 8.21], [6.94, 1.72, 9.79], [-1.98, 6.87, 9.79], [2.97, 5.14, 9.79], [-2.41, 4.17, 9.74], [0.85, 6.86, 9.74], [1.56, 2.69, 9.74], [3.97, 2.29, 11.12], [0.0, 4.58, 11.12], [-2.96, 5.13, 12.52], [5.93, -0.0, 12.52], [1.0, 1.73, 12.52], [-1.54, 2.67, 12.52], [-0.88, 6.87, 12.52], [2.42, 4.19, 12.52], [-0.0, 4.58, 13.9], [3.96, 2.29, 13.9], [-0.99, 1.72, 15.28], [1.99, 0.0, 15.29], [2.97, 5.14, 15.27], [-2.4, 4.19, 15.29], [0.88, 6.86, 15.28], [1.54, 2.68, 15.29], [3.98, 2.28, 16.65], [0.0, 4.58, 16.71], [4.93, 5.17, 18.01], [6.01, 0.01, 17.95], [1.0, 1.7, 18.01], [-1.54, 2.73, 18.02], [-0.8, 6.84, 18.03], [2.38, 4.15, 18.01], [-0.0, 4.54, 19.73], [3.99, 2.3, 19.39], [-1.61, 5.54, 31.26], [3.84, 6.4, 31.36], [1.36, 0.39, 29.29], [4.82, 4.69, 29.23], [-1.62, 5.55, 27.18], [3.83, 6.41, 27.18], [1.32, 0.37, 25.18], [4.81, 4.69, 25.1], [-1.52, 5.52, 22.92], [3.9, 6.39, 22.85], [-1.39, 6.86, 20.56], [5.33, 4.46, 20.8], [0.37, 2.11, 31.26], [5.82, 2.96, 31.36], [-0.63, 3.83, 29.29], [6.81, 1.25, 29.23], [0.36, 2.11, 27.18], [5.82, 2.97, 27.18], [-0.56, 3.86, 25.15], [6.82, 1.24, 25.15], [0.31, 2.1, 23.06], [5.99, 3.05, 23.18], [-1.26, 2.21, 20.6], [0.04, 0.04, 20.07], [3.34, 3.82, 31.26], [0.86, 4.68, 31.36], [2.35, 5.54, 29.29], [1.85, 2.97, 29.23], [3.34, 3.83, 27.18], [0.86, 4.69, 27.18], [2.34, 5.54, 24.98], [1.86, 3.0, 25.09], [3.3, 3.88, 23.01], [0.87, 4.67, 22.59], [2.73, 4.67, 20.5], [1.49, 2.43, 20.8], [5.32, 0.39, 31.26], [2.84, 1.25, 31.36], [4.33, 2.11, 29.29], [-0.13, 6.4, 29.23], [5.32, 0.4, 27.18], [2.84, 1.26, 27.18], [4.31, 2.1, 25.05], [-0.14, 6.37, 25.1], [5.38, 0.36, 23.19], [2.61, 1.1, 23.12], [4.3, 2.1, 21.76], [1.21, 6.83, 20.67]], "relaxed_positions_A": [[-3.01, 5.22, 7.15], [2.07, 6.86, 7.16], [0.96, 1.65, 7.15], [-1.54, 2.68, 7.04], [-0.86, 6.87, 7.04], [2.42, 4.19, 7.04], [-0.0, 4.58, 8.21], [3.97, 2.29, 8.21], [6.94, 1.72, 9.79], [-1.98, 6.87, 9.79], [2.97, 5.14, 9.79], [-2.41, 4.17, 9.74], [0.85, 6.86, 9.74], [1.56, 2.69, 9.74], [3.97, 2.29, 11.12], [0.0, 4.58, 11.12], [-2.96, 5.13, 12.52], [5.93, 0.0, 12.52], [1.0, 1.73, 12.52], [-1.54, 2.67, 12.52], [-0.88, 6.87, 12.52], [2.42, 4.19, 12.52], [0.0, 4.58, 13.9], [3.96, 2.29, 13.9], [-0.99, 1.73, 15.25], [2.0, 0.0, 15.25], [2.99, 5.18, 15.25], [-2.4, 4.19, 15.28], [0.87, 6.86, 15.27], [1.55, 2.7, 15.3], [3.98, 2.3, 16.65], [0.01, 4.59, 16.71], [4.95, 5.18, 18.01], [6.0, 0.02, 17.96], [0.99, 1.68, 18.02], [-1.53, 2.74, 18.01], [-0.8, 6.86, 18.01], [2.39, 4.16, 18.02], [0.02, 4.56, 19.69], [3.99, 2.31, 19.4], [-1.62, 5.49, 31.28], [3.83, 6.34, 31.38], [1.35, 0.34, 29.31], [4.82, 4.63, 29.25], [-1.62, 5.49, 27.19], [3.83, 6.35, 27.2], [1.32, 0.33, 25.2], [4.79, 4.63, 25.11], [-1.59, 5.47, 23.04], [3.87, 6.4, 22.88], [-1.38, 6.88, 20.52], [5.37, 4.46, 20.83], [0.36, 2.05, 31.28], [5.81, 2.91, 31.38], [-0.63, 3.77, 29.31], [6.8, 1.2, 29.25], [0.36, 2.06, 27.19], [5.81, 2.92, 27.2], [-0.57, 3.81, 25.18], [6.82, 1.18, 25.17], [0.35, 2.09, 23.11], [6.01, 3.0, 23.18], [-1.26, 2.23, 20.56], [0.04, 0.03, 20.12], [3.34, 3.77, 31.28], [0.86, 4.63, 31.38], [2.34, 5.49, 29.31], [1.85, 2.91, 29.25], [3.33, 3.78, 27.19], [0.86, 4.63, 27.2], [2.32, 5.5, 24.99], [1.87, 2.96, 25.11], [3.24, 3.88, 23.05], [0.8, 4.68, 22.58], [2.74, 4.66, 20.55], [1.49, 2.43, 20.82], [5.32, 0.34, 31.28], [2.84, 1.19, 31.38], [4.32, 2.06, 29.31], [-0.13, 6.35, 29.25], [5.32, 0.34, 27.19], [2.84, 1.2, 27.2], [4.31, 2.05, 25.05], [-0.14, 6.33, 25.13], [5.33, 0.35, 23.22], [2.61, 1.04, 23.1], [4.27, 2.14, 21.78], [1.22, 6.84, 20.7]], "largest_force_eV_per_A": 0.033}, "notes_on_the_results": {"warnings": ["The joined cell has rearranged, moving an atom of Au in CuAu by 1.9 Å, and another search could end elsewhere.", "The calculated cell of CuAu differs in shape from its measured one by over 5%, so the fit and the strains may not be the real crystal's."]}, "run_times": ["structure search with the learned potential PET-MAD and D3 (88 atoms): 241 s on 16 vCPUs (AMD EPYC).", "r²SCAN+rVV10 relaxation of a slab in our DFT code, 7 runs (40 to 88 atoms): 46 to 244 s each on 16 vCPUs (AMD EPYC).", "r²SCAN+rVV10 single point of a slab in our DFT code, 7 runs (40 to 88 atoms): 53 to 742 s each on 16 vCPUs (AMD EPYC, Intel Xeon)."]}